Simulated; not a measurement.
{"formula": "Ta4CoAs", "space_group": "I422", "property": "Bader charges", "method": {"name": "r²SCAN, with Bader's analysis of the density", "program": "our DFT code", "known_error": "In our tests on over 100 crystals, our DFT code's and VASP's mean charges of an element differed by 0.01 e in the median, and by about 0.3 e at most, in perchlorates, where our DFT code's match a calculation with all the electrons."}, "notes": ["A Bader charge is not an oxidation state: in a salt it's usually smaller, and in an alloy it also counts how the atoms share the space.", "Our own script averages the atoms' charges, and gives any maximum of the density on a bond between two like atoms of a non-metal or metalloid to those atoms.", "Electrons between the atoms, as in an electride, count as an atom's unless the density has a maximum there.", "The values leave out spin–orbit coupling."], "caution": "The crystal's structure or ground state is in some doubt; see the notes after the results.", "values": {"mean_charges_e": {"Ta": 0.68, "Co": -1.2, "As": -1.51}, "mean_basin_volumes_Å3": {"Ta": 16.1, "Co": 14.2, "As": 17.3}}, "structure": {"cell": {"a": 6.191, "c": 4.994}, "sites": [["Ta", "8j", 0.1593, 0.6593, 0.25], ["Co", "2a", 0, 0, 0], ["As", "2b", 0, 0, 0.5]], "relaxed_in": "r²SCAN", "starting_structure": "a calculated one, made by putting other elements into a structure from the Materials Project or the Crystallography Open Database and relaxing it with the learned potential PET-OMat"}, "ground_state": {"method": "r²SCAN", "program": "our DFT code", "energy_above_hull_meV_per_atom": 0, "magnetic_order": "antiferromagnetic", "kind_of_order_is_decided_in_this_method": false}, "notes_on_the_results": {"notes": ["The remaining notes are on the crystal's structure and ground state.", "The magnetic order is undecided, since the lowest states are too close to rank with confidence. Only some starts reach its moments, and DFT often gives such a metal moments that the real one lacks, so this one's may not be real."]}, "run_times": {"this_property": ["Our DFT code, r²SCAN single point with Bader charges (12 atoms, 500 k-points, spin-polarised): 88 s on 16 vCPUs (AMD EPYC)."]}}